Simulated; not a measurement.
{"formula": "Ge7Si9", "space_group": "P1", "property": "elastic stiffness", "method": {"name": "r²SCAN, from the stresses under strains of about 1% with the atoms relaxed, at 0 K", "program": "dft", "known_error": "In our tests of r²SCAN on semiconductors and insulators without moments, the bulk modulus was typically 6% from the measured one (167 crystals), and the shear modulus 4%, mostly too high (57)."}, "notes": ["The constants are the independent ones, in Voigt's notation, with x along a and y in the plane of a and b.", "The first three moduli are a polycrystal's, as Hill's means of Reuss's and Voigt's bounds, and they give the sound speeds and the Debye temperature. The hydrostatic bulk modulus is a single crystal's, in the limit of zero pressure. The minimum conductivity is Cahill's estimate of what vibrations alone would carry in the same solid fully disordered, at high temperature, and isn't the crystal's.", "An elastically stable crystal can still have unstable vibrations."], "values": {"bulk_modulus_GPa": 86.0, "shear_modulus_GPa": 63.7, "young_modulus_GPa": 153, "poisson_ratio": 0.2, "elastically_stable": true, "elastic_constants_GPa": {"C11": 179, "C12": 34.9, "C13": 44.4, "C22": 188, "C23": 34.9, "C33": 179, "C44": 57.9, "C55": 67.2, "C66": 57.9, "C14": 13.3, "C15": 0.0, "C16": 0.0, "C24": -0.1, "C25": 0.0, "C26": -0.1, "C34": -13.3, "C35": 0.0, "C36": 0.0, "C45": 0.0, "C46": 0.0, "C56": 13.2}, "density_g_per_cm3": 3.73, "hydrostatic_bulk_modulus_GPa": 86.0, "bulk_modulus_bounds_GPa": [86.0, 86.0], "shear_modulus_bounds_GPa": [62.1, 65.3], "universal_anisotropy_index": 0.26, "bulk_over_shear_modulus": 1.35, "young_moduli_along_x_y_z_GPa": [159, 177, 159], "linear_compressibilities_along_x_y_z_per_TPa": [3.87, 3.88, 3.88], "longitudinal_sound_speed_km_per_s": 6.77, "transverse_sound_speed_km_per_s": 4.14, "mean_sound_speed_km_per_s": 4.57, "debye_temperature_K": 491, "minimum_lattice_thermal_conductivity_W_per_m_K": 1.1}, "structure": {"cell": {"a": 7.83, "b": 9.585, "c": 9.587, "alpha": 109.47, "beta": 90, "gamma": 90.01}, "sites": [["Ge", "1a", 0, 0, 0], ["Ge", "1a", 0, 0.4953, 0.4963], ["Ge", "1a", 0.2442, 0.8694, 0.6216], ["Ge", "1a", 0.2469, 0.622, 0.8729], ["Ge", "1a", 0.2491, 0.123, 0.6189], ["Ge", "1a", 0.4948, 0.2485, 0.9973], ["Ge", "1a", 0.4947, 0.739, 0.4906], ["Ge", "1a", 0.7432, 0.1229, 0.6226], ["Ge", "1a", 0.7436, 0.37, 0.3686], ["Ge", "1a", 0.7436, 0.8731, 0.8743], ["Ge", "1a", 0.7452, 0.1146, 0.3655], ["Ge", "1a", 0.7452, 0.618, 0.8718], ["Ge", "1a", 0.7479, 0.8673, 0.6185], ["Ge", "1a", 0.9973, 0.2507, 0.7508], ["Si", "1a", 0.0002, 0.9923, 0.2475], ["Si", "1a", 0.2445, 0.3745, 0.1251], ["Si", "1a", 0.2456, 0.6203, 0.1237], ["Si", "1a", 0.2468, 0.1185, 0.3669], ["Si", "1a", 0.2484, 0.3664, 0.3689], ["Si", "1a", 0.2484, 0.8731, 0.8729], ["Si", "1a", 0.4918, 0.991, 0.2424], ["Si", "1a", 0.4925, 0.4902, 0.4957], ["Si", "1a", 0.4924, 0.9968, 0.9976], ["Si", "1a", 0.495, 0.2493, 0.7468], ["Si", "1a", 0.4951, 0.4937, 0.7437], ["Si", "1a", 0.495, 0.7433, 0.2414], ["Si", "1a", 0.7465, 0.6215, 0.1236], ["Si", "1a", 0.7477, 0.3743, 0.1206], ["Si", "1a", 0.9972, 0.2521, 0.0023], ["Si", "1a", 0.997, 0.4986, 0.7472], ["Si", "1a", 0.9974, 0.7444, 0.4921], ["Si", "1a", 0.9972, 0.7447, 0.2454]], "relaxed_in": "r²SCAN", "starting_structure": "a calculated one from the Open Quantum Materials Database"}, "ground_state": {"method": "r²SCAN", "program": "dft", "energy_above_hull_meV_per_atom": 9, "magnetic_order": "none"}, "notes_on_the_results": {"notes": ["The remaining notes are on the crystal's structure and ground state.", "At its size, the gap in r²SCAN is typically 20 to 40% too narrow, by our tests, and can be under half the real one."]}, "run_times": {"this_property": ["r²SCAN relaxation in a fixed cell for the elastic constants, 12 runs (32 atoms, 90 k-points): from 1.9 min to 3.2 min (both of those: 4 steps) on 16 vCPUs, summing to 31 min."]}}